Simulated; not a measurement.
{"formula": "Ti9ZnAl2", "space_group": "P4/mmm", "property": "Bader charges", "method": {"name": "r²SCAN, with Bader's analysis of the density", "program": "our DFT code", "known_error": "In our tests on over 100 crystals, our DFT code's and VASP's mean charges of an element differed by 0.01 e in the median, and by about 0.3 e at most, in perchlorates, where our DFT code's match a calculation with all the electrons."}, "notes": ["A Bader charge is not an oxidation state: in a salt it's usually smaller, and in an alloy it also counts how the atoms share the space.", "Our own script averages the atoms' charges, and gives any maximum of the density on a bond between two like atoms of a non-metal or metalloid to those atoms.", "Electrons between the atoms, as in an electride, count as an atom's unless the density has a maximum there."], "caution": "The crystal's structure or ground state is in some doubt; see the notes after the results.", "values": {"mean_charges_e": {"Ti": 0.48, "Zn": -1.56, "Al": -1.37}, "mean_basin_volumes_Å3": {"Ti": 14.6, "Zn": 21.7, "Al": 22.3}}, "structure": {"cell": {"a": 4.046, "c": 12.055}, "sites": [["Ti", "1a", 0, 0, 0], ["Ti", "2e", 0, 0.5, 0.5], ["Ti", "2g", 0, 0, 0.3309], ["Ti", "4i", 0, 0.5, 0.1657], ["Zn", "1c", 0.5, 0.5, 0], ["Al", "2h", 0.5, 0.5, 0.332]], "relaxed_in": "r²SCAN", "starting_structure": "a calculated one from the Alexandria database"}, "ground_state": {"method": "r²SCAN", "program": "our DFT code", "energy_above_hull_meV_per_atom": 22, "magnetic_order": "antiferromagnetic"}, "notes_on_the_results": {"notes": ["The remaining notes are on the crystal's structure and ground state.", "DFT often gives a metal weak moments that the real one lacks, so this one's may not be real."]}, "run_times": {"this_property": ["Our DFT code, r²SCAN single point with Bader charges (24 atoms, 242 k-points, spin-polarised): 52 s on 16 vCPUs (AMD EPYC)."]}}